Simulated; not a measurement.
{"formula": "Pt2Cu5Ge", "space_group": "Pbam", "property": "orbital make-up of the electronic states", "method": {"name": "r²SCAN, with Löwdin's projections of the states", "program": "our DFT code", "known_error": "In our tests on 61 crystals, our DFT code and VASP agreed within 0.05 eV on a centre and 1 point on a share nine times in ten, but another choice of orbitals often changes a share by 10 to 60% of itself, and typically moves a centre by 0.1 eV, or by 0.3 for an early metal's d and 0.7 for a metal's p."}, "notes": ["Our DFT code projects the states on free atoms' orbitals, made orthogonal by Löwdin's method, and our own script averages over energy, so counts and shares are approximate.", "A shell's centre is the mean energy of the middle 80% of its filled states, over all its element's atoms, and its marks are the means around their 10% and 90% points. Its count includes its share of the bonds, so a formally empty shell has one too.", "Energies are from the Fermi level, and states are counted down to −12 eV, or −17 for Ge 4s and Ge 4p. A shell may have gaps between its marks, so its centre is a mean and needn't be a level. Weight in a distant band can pull a mark far out, and the centre too.", "Densities of states are of both spins, and are converged to about 5%, except beside narrow peaks and in dips. Those at the Fermi level are averaged over about 0.1 eV, so beside a steep edge they take in its tail.", "The rest of the states lies in shells that aren't named, such as most elements' outer s, or in no orbital, as between the atoms. Most metals' empty p shells aren't projected on, so their neighbours' counts and shares take in part of that weight.", "These states are calculated without spin–orbit coupling, which would split Pt 5d."], "structure": {"cell": {"a": 5.286, "b": 10.535, "c": 3.704}, "sites": [["Pt", "4g", 0.2254, 0.3805, 0], ["Cu", "2b", 0, 0, 0.5], ["Cu", "4g", 0.2193, 0.1328, 0], ["Cu", "4h", 0.0287, 0.7514, 0.5], ["Ge", "2d", 0, 0.5, 0.5]], "relaxed_in": "r²SCAN", "starting_structure": "a calculated one from the Alexandria database"}, "values": {"filled_shells": {"Pt 5d": {"electrons_per_atom": 9.1, "centre_eV": -3.95, "lower_mark_eV": -6.1, "upper_mark_eV": -1.6}, "Cu 3d": {"electrons_per_atom": 9.8, "centre_eV": -3.02, "lower_mark_eV": -4.8, "upper_mark_eV": -1.8}, "Ge 4s": {"electrons_per_atom": 1.5, "centre_eV": -9.77, "lower_mark_eV": -11.8, "upper_mark_eV": -2.2}, "Ge 4p": {"electrons_per_atom": 3.1, "centre_eV": -5.14, "lower_mark_eV": -7.8, "upper_mark_eV": -1.0}}, "states_at_the_fermi_level_per_eV_per_atom": 0.36, "mean_states_per_eV_per_atom_in_ranges_from_the_fermi_level": {"−1.5 to 0 eV": 0.42, "−0.3 to 0 eV": 0.3, "0 to 0.3 eV": 0.37, "0 to 1.5 eV": 0.31}, "shares_at_the_fermi_level_percent": {"Pt 5d": 25, "Cu 3d": 23, "Ge 4p": 18, "Ge 4s": 3, "the rest": 31}, "states_at_the_fermi_level_per_eV_per_atom_of_its_element": {"Pt 5d": 0.36, "Cu 3d": 0.13, "Ge 4s": 0.093, "Ge 4p": 0.5}}, "ground_state": {"method": "r²SCAN", "program": "our DFT code", "energy_above_hull_meV_per_atom": 15, "magnetic_order": "none"}, "notes_on_the_results": {"notes": ["Within 1.5 eV of the Fermi level the density of states, per eV and atom and averaged over about 0.1 eV, is highest (1.05) at the lower end of that range. Within 1.5 eV of the Fermi level it is lowest (0.23) at −0.65 eV."]}, "run_times": {"this_property": ["Our DFT code, r²SCAN single point with density of states (16 atoms, 280 k-points, 1,638-point k-mesh for the density of states): 2.3 min on 16 vCPUs (Intel Xeon)."]}}